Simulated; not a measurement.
{"subject": "Diffusion of one P adatom on Co(10-10)", "series": ["Adatoms on Co(10-10), in which the adatom changes", "P adatoms on metals' hcp (10-10) faces, in which the substrate's metal changes"], "substrate": "The cell has Co₆₄ and one adatom, in 10.06 × 8.18 Å at 90°, and is 23.1 Å high. It was cut from the hcp crystal (a = 2.516 Å in RPBE, and r²SCAN+rVV10's c/a of 1.626), with close-packed rows along x, and its lowest 24 atoms are held. In RPBE the slab's moments of over 0.3 μB are all parallel. The clean slab was relaxed in each semilocal method, also from one random shake, which found nothing lower by over 0.02 eV. No other reconstruction was tried, whatever the real face does.", "method": {"RPBE": "Plane-wave PAW in the DFT code, with a cutoff of 420 eV (the middle of a smooth one), 3 × 4 k-points shifted off Γ, Gaussian smearing of 0.15 eV extrapolated to zero, and a dipole correction. Spin is collinear, with a free moment. Each site and saddle is converged to 0.03 eV/Å on DFT's own forces, and each saddle's DFT curvature along its path is negative or nearly zero, unless a doubt says otherwise. Forces had an SCF tolerance of 1e-6 eV an atom, which is looser than the default. Each energy had the default, and the program's search for lower electronic states. In a magnetic slab that search keeps the order of the slab's moments.", "r²SCAN+rVV10": "Converged in the same way at its own lattice constant (-2.1%), with a cutoff of 510 eV. Its points began at RPBE's, and it had no search of its own for other sites or paths.", "search": "The learned potential PET-OMat-S v1.0.0, corrected to this case's 15 RPBE points, proposed the structures. From 8 unlike places it found 2 sites and traced 3 paths between sites. Exchange with the surface's atoms isn't covered. Every energy here is DFT's, but which sites a saddle joins, and the stability of each point in other directions, rest on that corrected potential.", "left_out": "The energies have no zero-point or thermal part, and no spin–orbit coupling. The cell is neutral, and the surface has no defects but those named."}, "known_errors": ["Against 87 measured barriers on flat faces, mostly of metals, r²SCAN+rVV10's median error is 26% (0.08 eV), more often too high than too low, which misses our mark of 20%. Between cases that share an adatom or a substrate and differ by over 0.1 eV, it has the right order in 169 of 186 pairs, with a mean error of 47% of the mean difference. The measurements have errors too, and those of different laboratories sometimes differ severalfold. On the 67 that all three have, the median errors are 25% in r²SCAN+rVV10, 26% in PBEsol and 19% in RPBE.", "Against 26 measured adsorption energies of metal atoms, nearly all on metals, r²SCAN+rVV10's median error is 26% (0.53 eV; always guessing the measured median gives 15%), and it binds too strongly in 21. That misses our mark of 10%.", "A harder search from other starts, begun on another potential, was made for 24 random cases of this sort. It changed none of 31 barriers by over 0.03 eV, and 2 more had a value in only one of the searches. Rearranged structures are only met by chance, and it met one over 0.1 eV below the usual search's lowest in 1 of those cases. In one its lowest site was 1.6 eV (20%) higher.", "In 15 random cases on flat metals, two more layers with a finer k-mesh and more vacuum changed barriers by a mean of 0.01 eV (2% of their mean size) and at most 0.03 eV, and adsorption energies by a mean of 0.04 eV (1% or less of their mean size) and at most 0.14 eV. In 1 case the larger cell gave no barrier. In one more the two cells' lowest sites were unlike structures, 2.8 eV apart.", "In 11 random cases on flat metals, a wider cell changed barriers by a mean of 0.01 eV (3% of their mean size) and at most 0.07 eV, and adsorption energies by a mean of 0.04 eV (1% of their mean size) and at most 0.11 eV. In one more the two cells' lowest sites were unlike structures, 1.1 eV apart."], "meanings": "An adsorption energy is from the clean slab and the free atom, and is negative where the atom binds. A barrier for hopping is the highest saddle on the lowest route that was found from the adatom's lowest site to a copy of it, less that site's energy. A structure counts as rearranged, and not as a site, if an atom of the slab has left its place, or if the adatom lies over 2 Å below where it would touch the slab from above (by covalent radii).", "energies_eV": {"barrier for hopping, in the easiest direction": {"RPBE": 0.464, "r²SCAN+rVV10": 0.412}, "barrier for hopping, in any other direction": {"RPBE": 1.032, "r²SCAN+rVV10": 1.121}, "adsorption energy": {"RPBE": -4.819, "r²SCAN+rVV10": -5.195}}, "rates_per_second": {"about": "At 25, 100, 250 and 400 °C, for crossing one copy of that saddle from the site that its barrier counts from, by transition-state theory with no tunnelling or recrossing. Every method takes RPBE's prefactors, which treat the adatom alone, on a held slab, as a quantum harmonic oscillator. The prefactors haven't been checked against measurements, and an error of 0.1 eV in a barrier changes a rate 49-fold at 25 °C and 5.6-fold at 400 °C.", "hopping, in the easiest direction": {"prefactor": "4.8e12, 4.8e12, 4.8e12, 4.8e12 (from vibrations of 5.2, 6.2 and 9.3 THz at the site, and 6.4 and 9.8 THz across the saddle)", "RPBE": "6.9e4, 2.6e6, 1.6e8, 1.6e9", "r²SCAN+rVV10": "5.3e5, 1.3e7, 5.1e8, 3.9e9"}, "hopping, in any other direction": {"prefactor": "4.1e12, 4.1e12, 4.1e12, 4.1e12 (from vibrations of 5.2, 6.2 and 9.3 THz at the site, and 7.1 and 10.3 THz across the saddle)", "RPBE": "1.5e-5, 4.7e-2, 4.7e2, 7.7e4", "r²SCAN+rVV10": "4.6e-7, 3.0e-3, 6.5e1, 1.7e4"}}, "routes_in_RPBE": {"barrier for hopping, in the easiest direction": "The route runs along the close-packed rows. On the corrected potential the route has 2 moves, of 1.5 and 1.5 Å, and advances by (-2.5, 0.0) Å.", "barrier for hopping, in any other direction": "The route runs across the close-packed rows. On the corrected potential the route has 3 moves, of 1.5, 2.5 and 1.5 Å, and advances by (0.0, 4.1) Å."}, "sites_and_saddles_in_RPBE": {"lowest site": {"place": "a long bridge, in the trough", "nearest_neighbours_A": "2 Co at 2.24, 2 Co at 2.29", "height_over_the_clean_slab's_outermost_atom_A": 1.16, "most_displaced_atom_of_the_slab": "Co, by 0.08 Å", "adatom's_Bader_charge_e": -0.4, "adatom's_Hirshfeld_moment_muB_along_the_top_layer's": -0.08, "change_in_the_work_function_eV": 0.13, "atoms_around_the_adatom_A": "P 0.00 0.00 0.00; Co -1.34 0.00 -1.80; Co 1.34 0.00 -1.79; Co 0.00 2.01 -1.10; Co 0.00 -2.01 -1.10; Co -2.53 2.07 -1.15; Co 2.53 2.07 -1.15; Co -2.53 -2.07 -1.15; Co 2.53 -2.07 -1.15; Co 0.00 0.00 -3.95; Co -1.25 2.04 -3.23; Co 1.25 2.04 -3.23; Co -1.25 -2.05 -3.23; Co 1.25 -2.05 -3.23; Co -3.79 0.00 -1.80; Co 3.79 0.00 -1.80"}, "saddle of the hop in the easiest direction": {"energy_over_the_lowest_site_eV": 0.464, "place": "0.7 Å from a hollow of the trough", "nearest_neighbours_A": "1 Co at 2.17, 1 Co at 2.18, 1 Co at 2.37", "height_over_the_clean_slab's_outermost_atom_A": 1.31, "most_displaced_atom_of_the_slab": "Co, by 0.12 Å", "adatom's_Bader_charge_e": -0.35, "adatom's_Hirshfeld_moment_muB_along_the_top_layer's": -0.08, "change_in_the_work_function_eV": 0.18, "adatom's_rough_share_of_the_motion_along_the_path": 0.86, "atoms_around_the_adatom_A": "P 0.00 0.00 0.00; Co 0.37 -0.73 -2.01; Co -0.96 1.46 -1.30; Co 1.55 1.33 -1.20; Co -2.17 -0.65 -1.90; Co -0.91 -2.70 -1.27; Co 1.60 -2.73 -1.30; Co 2.88 -0.67 -1.95; Co 0.33 1.37 -3.39; Co 0.34 3.42 -1.93; Co -3.45 1.40 -1.32"}, "saddle of the hop in another direction": {"energy_over_the_lowest_site_eV": 1.032, "place": "a short bridge, on a row", "nearest_neighbours_A": "2 Co at 2.11", "height_over_the_clean_slab's_outermost_atom_A": 1.67, "most_displaced_atom_of_the_slab": "Co, by 0.08 Å", "adatom's_Bader_charge_e": -0.23, "adatom's_Hirshfeld_moment_muB_along_the_top_layer's": -0.07, "change_in_the_work_function_eV": 0.22, "adatom's_rough_share_of_the_motion_along_the_path": 0.93, "atoms_around_the_adatom_A": "P 0.00 0.00 0.00; Co -1.34 0.00 -1.64; Co 1.34 0.00 -1.64; Co 0.00 -2.04 -2.24; Co 0.00 2.05 -2.23; Co 0.00 0.00 -3.74; Co 2.52 -2.04 -2.31; Co -2.52 -2.04 -2.31; Co -2.52 2.05 -2.31; Co 2.52 2.05 -2.31; Co -3.77 0.00 -1.69; Co 3.77 0.00 -1.69"}, "other site 1": {"energy_over_the_lowest_site_eV": 0.454, "place": "0.8 Å from a hollow of the trough", "nearest_neighbours_A": "1 Co at 2.18, 2 Co at 2.23", "height_over_the_clean_slab's_outermost_atom_A": 1.35, "most_displaced_atom_of_the_slab": "Co, by 0.07 Å", "adatom's_Bader_charge_e": -0.32, "adatom's_Hirshfeld_moment_muB_along_the_top_layer's": -0.08, "change_in_the_work_function_eV": 0.19, "atoms_around_the_adatom_A": "P 0.00 0.00 0.00; Co 0.00 0.84 -2.01; Co 1.26 -1.30 -1.29; Co -1.27 -1.30 -1.29; Co 2.53 0.77 -1.98; Co -2.53 0.77 -1.98; Co 1.26 2.83 -1.33; Co -1.26 2.83 -1.33; Co 0.00 -1.26 -3.42; Co 0.00 -3.31 -1.97; Co 3.76 -1.28 -1.35"}}, "clean_surface": {"work_function_eV": {"RPBE": 4.54, "r²SCAN+rVV10": 4.82}, "top_layer's_d_band_centre_from_the_Fermi_level_eV": {"RPBE": {"Co": -1.37}}, "largest_Hirshfeld_moment_of_an_atom_muB": {"RPBE": 1.88, "r²SCAN+rVV10": 1.96}}, "free_atom": {"moment_muB": {"RPBE": 3.0, "r²SCAN+rVV10": 3.0}}, "run_times": ["r²SCAN+rVV10 relaxation of a bulk metal in the DFT code (2 atoms): 14 s on 8 vCPUs (AMD EPYC).", "r²SCAN+rVV10 relaxation of a clean slab (64 atoms): 392 s on 16 vCPUs (AMD EPYC).", "RPBE relaxation of a bulk metal in the DFT code (2 atoms): 13 s on 8 vCPUs (AMD EPYC).", "RPBE relaxation of a clean slab, 2 runs (64 atoms): 38 to 169 s each on 16 vCPUs (AMD EPYC).", "search for sites and paths on the learned potential PET-OMat-S v1.0.0 (65 atoms): 47 s on 8 vCPUs (Intel Xeon).", "RPBE single points that steer the search in the DFT code, 4 runs (65 atoms): 10 to 18 s each on one H100.", "search for sites and paths on the learned potential PET-OMat-S v1.0.0, corrected to the DFT points so far, 3 runs (65 atoms): 112 to 176 s each on 8 vCPUs (AMD EPYC).", "RPBE points that settle a minimum, and its search for lower states, in the DFT code, 2 runs (65 atoms): 24 to 46 s each on one H100.", "RPBE points that settle a saddle, and its search for lower states, in the DFT code, 2 runs (65 atoms): 27 to 49 s each on one H100.", "RPBE single point of a clean slab, with the search for lower states, in the DFT code (64 atoms): 175 s on 16 vCPUs (AMD EPYC).", "RPBE states of a free atom in the DFT code (1 atoms): 13 s on 8 vCPUs (AMD EPYC).", "RPBE single points for the adatom's vibrations in the DFT code, 3 runs (65 atoms): 23 to 32 s each on one H100.", "r²SCAN+rVV10 single point of a clean slab, with the search for lower states, in the DFT code (64 atoms): 408 s on 16 vCPUs (AMD EPYC).", "r²SCAN+rVV10 states of a free atom in the DFT code (1 atoms): 63 s on 8 vCPUs (AMD EPYC).", "r²SCAN+rVV10 points that settle a minimum, and its search for lower states, in the DFT code (65 atoms): 34 s on one H100.", "r²SCAN+rVV10 points that settle a saddle, and its search for lower states, in the DFT code, 2 runs (65 atoms): 42 to 72 s each on one H100."]}